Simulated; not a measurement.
{"formula": "Ni2FeGa", "space_group": "Fm-3m", "property": "surface energy and work function", "of": {"face": "(1 1 0)", "termination": "Ni2FeGa, with Ni2FeGa at 2.02 Å beneath it as cut"}, "method": {"name": "r²SCAN on a slab", "program": "dft", "known_error": "In our r²SCAN tests on four faces of Fe and Ni, work functions were 0.25 to 1.0 eV too low, and Fe's mean surface energy matched measurement; other magnets' are untested."}, "notes": ["The slab was started in the crystal's magnetic order, and no other was tried at the face.", "The surface stress is rough: in our test on one face of a metal, it went from 0.8 to 1.9 N/m with the mesh and the thickness.", "The moments are sizes, for each element's outermost atoms, however deep those lie. Each is within a sphere whose radius is about 0.4 of its atom's shortest bond, so a change in that bond at the face changes the value by that alone.", "The cut breaks 17.4 Fe–Ga (2.85 Å), 17.4 Ni–Fe (2.47 Å), 17.4 Ni–Ga (2.47 Å) and 17.4 Ni–Ni (2.85 Å) bonds per nm², for the two new faces together.", "The slab is bare and stoichiometric. A learned potential (PET-OMat) chose its cut and starting positions, from which r²SCAN relaxed it. A reconstruction may have been missed, and no other thickness was tried.", "The remaining notes are on the crystal's structure and ground state.", "r²SCAN puts the magnetic metals Cr, Fe and Co too low in energy beside many of their compounds, so one that has been made can seem unstable, most of all where that element is among its competing phases.", "r²SCAN can give a metal moments that are too large, or that the real one lacks, and can choose the wrong order."], "structure": {"cell": {"a": 5.708}, "sites": [["Ni", "8c", 0.25, 0.25, 0.25], ["Fe", "4a", 0, 0, 0], ["Ga", "4b", 0.5, 0.5, 0.5]], "relaxed_in": "r²SCAN", "starting_structure": "a calculated one from the Open Quantum Materials Database", "slab": {"atoms": 24, "thickness_A": 12.1, "surface_cell": {"a": 4.04, "b": 5.71, "gamma": 90.0}}}, "values": {"surface_energy_J_per_m2": 1.71, "work_function_eV": 4.82, "tensile_surface_stress_averaged_over_directions_N_per_m": 3.3, "outer_atoms_move_out_from_slab_middle_A": {"Ni": -0.13, "Fe": 0.04, "Ga": 0.14}, "moment_within_spheres_of_topmost_atoms_μB": {"Ni": 0.57, "Fe": 3.26}, "their_moment_within_spheres_in_the_crystal_μB": {"Ni": 0.39, "Fe": 3.09}}, "ground_state": {"method": "r²SCAN", "program": "dft", "energy_above_hull_meV_per_atom": 29, "magnetic_order": "ferromagnetic"}, "run_times": {"this_property": ["The learned potential PET-OMat, first guess at the structure, which DFT may not use (4 atoms): 9 s on 4 vCPUs (AMD EPYC).", "The learned potential PET-OMat, screening and relaxations of candidate slabs, 3 runs (at most 96 atoms): from 33 s (1 face) to 2.1 min (7 faces) on 16 vCPUs (AMD EPYC), summing to 3.2 min.", "r²SCAN relaxation in a fixed cell, 5 runs (spin-polarised, cell with vacuum): from 26 s (16 atoms, 81 k-points, 4 steps) to 1.7 min (32 atoms, 49 k-points, 5 steps) on 16 vCPUs (AMD EPYC), summing to 4.8 min.", "r²SCAN single point, 7 runs (spin-polarised): from 31 s (16 atoms, 196 k-points, cell with vacuum) to 2.3 min (32 atoms, 112 k-points, cell with vacuum) on 16 vCPUs (AMD EPYC), summing to 8.4 min.", "r²SCAN single point, 3 runs (4 atoms, spin-polarised): from 58 s (3,920 k-points) to 2.3 min (4,620 k-points) on 4 vCPUs (AMD EPYC), summing to 4.4 min.", "Together these used 4.7 vCPU-hours.", "These runs were for 5 cuts of its faces together."]}}